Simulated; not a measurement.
{"material": "amorphous WO₃", "defect": "Mo in place of W", "method": "These results are calculated by density functional theory, in the hybrid HSE06 unless a key names another functional. The film is modelled by 6 periodic cells, with no surface, which were chosen from 7 for a low energy and a wide gap. First the learned potential PET-MAD-S 1.6 quenched them from the melt at about 70 K/ps, with springs to keep hot anions from pairing. r²SCAN then aged each by keeping whichever of over 100 local disturbances lowered it, and r²SCAN+rVV10 relaxed it to zero stress. Plain r²SCAN then relaxed its atoms once more. Each site is a random W atom of a cell. The film only relaxes about the defect, and isn't melted or annealed with it, so an impurity that was there during growth may be bonded otherwise. Our plane-wave PAW DFT code relaxed each charge at fixed volume and spin, first in r²SCAN (500 eV) from distorted starts and from the neighbouring charges' structures, and then in HSE06 (450 eV) from the best of those, at Γ. Spin–orbit coupling and zero-point motion are left out. Charged cells have Kumagai and Oba's correction, and vertical levels that of Gake et al., both in our own code, with the film's dielectric constants from perturbation theory in r²SCAN, at Γ in one to three of its cells.", "known_error": "In our tests, mostly on vacancies, H and main-group guests in oxides and nitrides, a site's thermodynamic level in HSE06 moved by 0.05 eV in VASP at the same structures (root mean square), by 0.2 in a cell four times as large, and by 0.2 with 60% more starts, which moved a mean of six sites by 0.1. Most hardly moved, and a few by 1 eV or more. Those starts moved HSE06's vertical levels by 0.4 eV, and formation energies in both HSE06 and r²SCAN by 0.2, apart from two sites in Si₃N₄. Where we compared them, HSE06's gaps of such cells lay from about 1.5 eV under measured ones (SiO₂ and AlN) to about 1 over (Nb₂O₅), so whether a level near an edge is in a real film's gap isn't settled.", "check_against_measurements": "In HSE06, eleven vertical levels in amorphous oxides were 0.9 eV from measured absorption, photoemission and detrapping energies (root mean square), which misses our bar of 0.6, though an absorption also has the attraction that these leave out. The error in a change was 1.2 eV, against 2.1 for predicting none. HSE06's thermodynamic levels in two silicate glasses failed against redox potentials in melts: under 80% of pairs were in order, and changes were worse than predicting none. A melt compensates each charge and these cells don't, and the errors follow the defect's charge, by about 1 eV for each unit.", "definitions": "A level is the Fermi level at which two relaxed charges are equal in energy, whatever barrier lies between them. A vertical level keeps the atoms of its first charge, and has no attraction between electron and hole. Each method's edges are its own highest filled and lowest empty levels of the same cell with nothing added. They can be tail states, and they and the film's own traps can lie on the miscoordinated atoms that a fast quench leaves. U is the level at which a charge gains an electron less that at which it loses one. It is given only at sites where every carrier is on or beside the defect, and the spin on the Mo changes in both steps with no bond between anions made or broken, so its mean needn't be the difference of the mean levels. A carrier counts as spread if under about half of it lies in a sphere of 15 atoms' volume. So small a cell can't hold a shallow, hydrogen-like state. A state with no unpaired electron is spin-restricted. Each method has its own state of each charge, which is the lowest that it found, except that one with a spread carrier has to be 0.7 eV lower to count, and one with a carrier trapped elsewhere 0.5 eV. Charges that weren't tried can be lower, as the film itself can trap further carriers. A bond is any contact within 0.45 Å of the covalent radii's sum that no third atom bridges at over 80°. Formation energies have the Fermi level at the method's own valence edge, and exchange atoms with bcc Mo and bcc W. They leave out what the glass itself gained, where undoing the defect shows a gain. If the Mo held all the change, its formal valence would be the charge plus 6. An atom's spin or share is that in its Voronoi cell.", "charges_tried": ["+1", "0", "−1", "−2", "−3"], "site": "1 of 6", "place_angstrom": [4.63, 11.38, 8.18], "bonds_of_the_W_that_was_there_in_r2scan": "O at 1.73, O at 1.76, O at 1.88, O at 1.93, O at 2.23, O at 2.31 Å", "the_host_cells_atoms_by_number_of_bonds_in_r2scan": {"O": {"1": 15, "2": 64, "3": 2}, "W": {"4": 1, "5": 11, "6": 15}}, "structure_before_relaxing_made_from_the_r2scan_host": {"lattice_angstrom": [[7.698, -0.561, 0.898], [-0.561, 14.321, 0.004], [0.907, 0.011, 14.801]], "positions_angstrom": {"O1": [1.35, 9.5, 7.92], "O2": [3.73, 1.76, 2.95], "O3": [6.06, 6.35, 1.94], "O4": [3.58, 9.76, 12.14], "O5": [6.29, 10.19, 11.89], "O6": [10.1, 3.61, 9.81], "O7": [5.3, 1.0, 10.21], "O8": [7.81, 2.11, 10.06], "O9": [10.26, 9.09, 4.66], "O10": [-0.92, -0.09, 4.93], "O11": [8.85, 5.37, 15.01], "O12": [6.98, 7.35, 10.54], "O13": [1.47, 10.93, 5.85], "O14": [10.16, 1.88, 11.82], "O15": [6.04, 0.47, 13.98], "O16": [12.64, 7.96, 5.04], "O17": [3.41, 7.59, 2.33], "O18": [2.94, 11.73, 7.85], "O19": [9.33, 4.67, 7.25], "O20": [7.71, 2.51, 12.82], "O21": [6.68, 5.74, 7.9], "O22": [13.32, 10.51, 4.89], "O23": [8.38, 12.3, 5.19], "O24": [4.68, 11.65, 13.75], "O25": [2.79, 12.42, 12.19], "O26": [9.25, 10.91, 2.98], "O27": [7.54, -0.59, 10.08], "O28": [14.45, 11.84, 2.8], "O29": [15.32, 9.04, 5.65], "O30": [7.5, 1.92, 3.49], "O31": [13.77, 7.51, 7.34], "O32": [2.96, 8.09, 13.92], "O33": [8.05, 4.69, 2.91], "O34": [3.86, 0.63, 12.33], "O35": [0.86, 11.74, 9.44], "O36": [11.8, 11.4, 2.44], "O37": [4.53, 11.26, 10.05], "O38": [1.59, 0.71, 1.72], "O39": [5.66, 7.35, 14.58], "O40": [6.41, 5.96, 4.95], "O41": [5.16, 14.16, 3.34], "O42": [6.26, 4.53, 14.89], "O43": [10.97, 11.66, 4.98], "O44": [2.15, 10.61, 14.28], "O45": [1.21, 7.3, 3.85], "O46": [2.71, 8.28, 6.01], "O47": [2.48, 6.06, 0.59], "O48": [1.61, 8.01, 11.43], "O49": [3.02, 2.79, 6.29], "O50": [3.92, 9.3, 8.51], "O51": [3.57, -0.01, 6.26], "O52": [0.04, 13.15, 12.0], "O53": [5.75, 1.41, 7.74], "O54": [0.39, 8.53, 13.76], "O55": [9.5, 4.7, 12.18], "O56": [-0.97, 11.02, 7.58], "O57": [8.79, 0.45, 14.3], "O58": [4.68, 4.62, 6.33], "O59": [1.46, 1.26, 4.37], "O60": [5.32, 12.97, 8.17], "O61": [3.41, 4.15, 13.48], "O62": [2.15, 3.82, 3.98], "O63": [4.08, 6.82, 7.68], "O64": [5.48, 3.75, 3.25], "O65": [5.77, 1.68, 1.38], "O66": [7.61, 4.64, 10.55], "O67": [0.95, 3.47, 14.45], "O68": [15.32, 14.36, 8.68], "O69": [1.82, 7.13, 9.02], "O70": [3.18, 13.22, 14.75], "O71": [7.22, 6.05, 12.89], "O72": [12.82, 10.08, 7.37], "O73": [0.56, 13.01, 6.88], "O74": [9.86, 2.79, 2.2], "O75": [5.25, 1.82, 5.08], "O76": [3.35, 1.48, 8.54], "O77": [2.06, 13.84, 10.21], "O78": [3.59, 6.15, 4.65], "O79": [10.97, 9.08, 1.63], "O80": [5.22, 13.01, 11.88], "O81": [1.01, 10.56, 11.9], "W82": [2.88, 4.51, 5.45], "W83": [3.47, 1.08, 10.26], "W84": [5.54, 6.21, 6.75], "W85": [8.1, 6.28, 11.2], "W86": [1.76, 9.12, 12.82], "W87": [7.0, 0.78, 9.23], "W88": [1.99, 2.05, 2.68], "W89": [13.01, 11.81, 3.7], "W90": [3.36, 11.4, 15.31], "W91": [4.3, 1.49, 6.63], "W92": [13.62, 8.93, 6.13], "W93": [6.47, 5.24, 3.3], "W94": [7.61, 1.66, 14.37], "W95": [0.75, 11.34, 7.63], "W96": [2.8, 7.82, 4.11], "W97": [1.26, 12.29, 11.23], "W98": [5.77, 1.7, 3.2], "W99": [4.83, 11.04, 11.89], "W100": [2.71, 8.23, 7.85], "W101": [3.22, 7.78, 0.5], "W102": [7.18, 5.96, 14.72], "W103": [0.7, -0.03, 5.43], "W104": [4.22, 13.72, 13.23], "W105": [9.05, 3.36, 11.13], "W106": [2.44, 4.53, 14.81], "W107": [9.48, 10.79, 4.98], "Mo108": [4.63, 11.38, 8.18]}}, "gap_in_hse06_ev": 3.86, "gap_in_r2scan_ev": 2.8, "levels": [{"charges": "+1/0", "above_valence_edge_in_hse06_ev": 0.47, "below_conduction_edge_in_hse06_ev": 3.39, "above_valence_edge_in_r2scan_ev": -0.1, "notes_on_hse06": ["Here the spin changes on the atoms beside the Mo, and hardly on the Mo itself."]}, {"charges": "0/−1", "above_valence_edge_in_hse06_ev": 3.52, "below_conduction_edge_in_hse06_ev": 0.33, "above_valence_edge_in_r2scan_ev": 2.69, "notes_on_hse06": ["Here a carrier lies mainly on the film's atoms beyond the defect's first neighbours at charge −1, in a trap that the film has anyway or that the defect made."]}, {"charges": "−1/−2", "above_valence_edge_in_hse06_ev": 3.74, "below_conduction_edge_in_hse06_ev": 0.12, "above_valence_edge_in_r2scan_ev": 2.95, "notes_on_hse06": ["Here a carrier lies mainly on the film's atoms beyond the defect's first neighbours at charge −1 and −2, in a trap that the film has anyway or that the defect made."]}, {"charges": "−2/−3", "above_valence_edge_in_hse06_ev": 4.02, "below_conduction_edge_in_hse06_ev": -0.17, "above_valence_edge_in_r2scan_ev": 3.02, "notes_on_hse06": ["Here it lies above the conduction edge, so charge −3 is at best metastable.", "Here a carrier lies mainly on the film's atoms beyond the defect's first neighbours at charge −2 and −3, in a trap that the film has anyway or that the defect made."]}], "vertical_levels": [{"from_charge": "+1", "to_charge": "0", "above_valence_edge_in_hse06_ev": 2.08, "below_conduction_edge_in_hse06_ev": 1.78}], "states_in_hse06": [{"charge": "+1", "unpaired_electrons": 1, "carriers": "on or beside the defect", "lowest_of_the_charges_tried_at_fermi_levels": "below 0.47 eV", "formation_energy_in_r2scan_ev": 0.86, "correction_included_in_hse06_ev": 0.03, "bonds_of_the_added_Mo": "O at 1.68, O at 1.82, O at 1.85, O at 1.86, O at 2.04, O at 2.41 Å", "atoms_with_most_spin": [{"atom": "O60", "spin": 0.79, "from_the_added_atom_angstrom": 1.9, "bonds": "Mo at 1.85 Å"}, {"atom": "O37", "spin": 0.19, "from_the_added_atom_angstrom": 1.8, "bonds": "Mo at 1.82, W at 1.98 Å"}, {"atom": "Mo108", "spin": -0.1}], "other_minima": [{"uncorrected_energy_over_this_in_hse06_ev": -0.41, "unpaired_electrons": 1, "carriers": "some trapped elsewhere in the film"}], "unpaired_electrons_tried_in_either_method": [1], "starts": {"HSE06": 3, "r²SCAN": 10}, "largest_force_ev_per_angstrom": 0.032, "relaxed_positions_of_atoms_that_moved_over_0.15_angstrom": {"O2": [3.71, 1.98, 3.08], "O4": [3.6, 9.82, 11.99], "O6": [10.18, 3.71, 9.89], "O7": [5.36, 1.19, 10.26], "O10": [-1.01, -0.16, 5.02], "O13": [1.32, 10.89, 5.82], "O17": [3.13, 7.58, 2.3], "O18": [3.03, 11.69, 7.68], "O27": [7.43, -0.52, 10.02], "O29": [15.25, 8.96, 5.52], "O37": [4.53, 11.41, 9.96], "O45": [1.06, 7.36, 4.03], "O47": [2.48, 6.06, 0.44], "O56": [-0.95, 10.84, 7.68], "O60": [5.44, 12.83, 8.13], "O61": [3.28, 4.04, 13.51], "O62": [2.0, 3.81, 4.06], "W87": [7.04, 0.92, 9.22], "Mo108": [4.56, 11.2, 8.15]}}, {"charge": "0", "unpaired_electrons": 0, "lowest_of_the_charges_tried_at_fermi_levels": "above 0.47 eV and below 3.52 eV", "formation_energy_in_r2scan_ev": 0.76, "bonds_of_the_added_Mo": "O at 1.67, O at 1.71, O at 1.87, O at 1.91, O at 2.25, O at 2.44 Å", "unpaired_electrons_tried_in_either_method": [0], "starts": {"HSE06": 2, "r²SCAN": 7}, "largest_force_ev_per_angstrom": 0.025, "relaxed_positions_of_atoms_that_moved_over_0.15_angstrom": {"O2": [3.74, 1.98, 3.01], "O7": [5.36, 1.16, 10.23], "O17": [3.16, 7.59, 2.33], "O45": [1.1, 7.36, 4.07], "O56": [-0.91, 10.84, 7.61], "O60": [5.31, 12.84, 8.04]}}, {"charge": "−1", "unpaired_electrons": 1, "carriers": "some trapped elsewhere in the film", "lowest_of_the_charges_tried_at_fermi_levels": "above 3.52 eV and below 3.74 eV", "formation_energy_in_r2scan_ev": 3.45, "correction_included_in_hse06_ev": 0.05, "bonds_of_the_added_Mo": "O at 1.67, O at 1.71, O at 1.89, O at 1.91, O at 2.22, O at 2.41 Å", "atoms_with_most_spin": [{"atom": "W107", "spin": 0.22, "from_the_added_atom_angstrom": 5.0, "bonds": "O at 1.71, O at 1.86, O at 1.92, O at 1.93, O at 1.94, O at 2.26 Å"}, {"atom": "W96", "spin": 0.21, "from_the_added_atom_angstrom": 5.6, "bonds": "O at 1.68, O at 1.88, O at 1.90, O at 1.95, O at 1.97, O at 2.28 Å"}, {"atom": "W90", "spin": 0.19, "from_the_added_atom_angstrom": 7.2, "bonds": "O at 1.76, O at 1.84, O at 1.92, O at 1.94, O at 2.03, O at 2.05 Å"}, {"atom": "W101", "spin": 0.14, "from_the_added_atom_angstrom": 8.0, "bonds": "O at 1.75, O at 1.82, O at 1.84, O at 1.88, O at 1.88 Å"}], "unpaired_electrons_tried_in_either_method": [1], "starts": {"HSE06": 2, "r²SCAN": 8}, "largest_force_ev_per_angstrom": 0.027, "relaxed_positions_of_atoms_that_moved_over_0.15_angstrom": {"O2": [3.75, 1.96, 3.01], "O7": [5.37, 1.2, 10.23], "O13": [1.26, 10.9, 5.82], "O17": [3.08, 7.59, 2.32], "O18": [2.97, 11.59, 7.71], "O27": [7.41, -0.52, 9.96], "O39": [5.7, 7.44, 14.75], "O45": [1.08, 7.39, 4.12], "O47": [2.5, 6.03, 0.44], "O52": [0.13, 13.2, 11.84], "O56": [-0.94, 10.86, 7.65], "O60": [5.3, 12.81, 8.02], "O61": [3.29, 4.03, 13.48], "O77": [2.2, 13.9, 10.18], "W87": [7.05, 0.93, 9.19]}}, {"charge": "−2", "unpaired_electrons": 2, "carriers": "some trapped elsewhere in the film", "lowest_of_the_charges_tried_at_fermi_levels": "above 3.74 eV", "formation_energy_in_r2scan_ev": 6.41, "correction_included_in_hse06_ev": 0.2, "bonds_of_the_added_Mo": "O at 1.67, O at 1.71, O at 1.89, O at 1.90, O at 2.23, O at 2.39 Å", "atoms_with_most_spin": [{"atom": "W88", "spin": 0.48, "from_the_added_atom_angstrom": 7.7, "bonds": "O at 1.67, O at 1.95, O at 1.99, O at 2.01, O at 2.04, O at 2.25 Å"}, {"atom": "W98", "spin": 0.28, "from_the_added_atom_angstrom": 6.9, "bonds": "O at 1.80, O at 1.89, O at 1.89, O at 1.93, O at 2.04, O at 2.06 Å"}, {"atom": "W90", "spin": 0.23, "from_the_added_atom_angstrom": 7.3, "bonds": "O at 1.76, O at 1.85, O at 1.92, O at 1.94, O at 2.03, O at 2.03 Å"}, {"atom": "W107", "spin": 0.21, "from_the_added_atom_angstrom": 5.1, "bonds": "O at 1.71, O at 1.87, O at 1.90, O at 1.92, O at 1.96, O at 2.25 Å"}], "other_minima": [{"uncorrected_energy_over_this_in_hse06_ev": 0.17, "unpaired_electrons": 0}, {"uncorrected_energy_over_this_in_hse06_ev": 0.17, "unpaired_electrons": 2}], "unpaired_electrons_tried_in_either_method": [0, 2], "starts": {"HSE06": 4, "r²SCAN": 13}, "largest_force_ev_per_angstrom": 0.027, "relaxed_positions_of_atoms_that_moved_over_0.15_angstrom": {"O2": [3.73, 2.04, 3.08], "O6": [10.17, 3.69, 9.94], "O7": [5.37, 1.22, 10.27], "O8": [7.97, 2.15, 10.09], "O13": [1.21, 10.84, 5.82], "O16": [12.53, 7.93, 4.94], "O17": [3.01, 7.55, 2.32], "O18": [2.97, 11.59, 7.7], "O23": [8.21, 12.22, 5.24], "O27": [7.38, -0.53, 9.97], "O28": [14.4, 11.92, 2.94], "O29": [15.21, 8.94, 5.49], "O31": [13.7, 7.41, 7.22], "O33": [8.18, 4.82, 2.92], "O35": [1.0, 11.77, 9.38], "O39": [5.72, 7.48, 14.8], "O41": [4.93, 14.15, 3.35], "O45": [1.04, 7.37, 4.19], "O47": [2.56, 6.02, 0.37], "O51": [3.7, 0.02, 6.37], "O52": [0.13, 13.2, 11.84], "O56": [-0.95, 10.88, 7.67], "O59": [1.54, 1.12, 4.39], "O60": [5.32, 12.81, 7.98], "O61": [3.31, 4.0, 13.41], "O62": [1.99, 3.82, 4.05], "O64": [5.61, 3.76, 3.1], "O72": [12.86, 9.93, 7.38], "O77": [2.2, 13.91, 10.18], "W87": [7.05, 0.93, 9.19], "W88": [1.77, 2.07, 2.66], "W96": [2.66, 7.79, 4.18], "W98": [5.59, 1.7, 3.12], "W107": [9.37, 10.76, 4.88]}}, {"charge": "−3", "unpaired_electrons": 3, "carriers": "some trapped elsewhere in the film", "formation_energy_in_r2scan_ev": 9.43, "correction_included_in_hse06_ev": 0.52, "bonds_of_the_added_Mo": "O at 1.66, O at 1.87, O at 1.97, O at 1.97, O at 2.28, O at 2.36 Å", "atoms_with_most_spin": [{"atom": "Mo108", "spin": 0.72}, {"atom": "W88", "spin": 0.49, "from_the_added_atom_angstrom": 7.7, "bonds": "O at 1.68, O at 1.95, O at 1.98, O at 2.03, O at 2.03, O at 2.23 Å"}, {"atom": "W98", "spin": 0.26, "from_the_added_atom_angstrom": 6.9, "bonds": "O at 1.80, O at 1.87, O at 1.88, O at 1.94, O at 2.04, O at 2.07 Å"}, {"atom": "W96", "spin": 0.22, "from_the_added_atom_angstrom": 5.6, "bonds": "O at 1.68, O at 1.88, O at 1.91, O at 1.95, O at 1.96, O at 2.25 Å"}], "other_minima": [{"uncorrected_energy_over_this_in_hse06_ev": 0.06, "unpaired_electrons": 1}, {"uncorrected_energy_over_this_in_hse06_ev": 0.17, "unpaired_electrons": 3}], "unpaired_electrons_tried_in_either_method": [1, 3], "starts": {"HSE06": 4, "r²SCAN": 12}, "largest_force_ev_per_angstrom": 0.035, "relaxed_positions_of_atoms_that_moved_over_0.15_angstrom": {"O2": [3.75, 2.03, 3.08], "O5": [6.24, 10.25, 11.74], "O6": [10.17, 3.67, 9.94], "O7": [5.38, 1.19, 10.28], "O8": [7.97, 2.14, 10.1], "O13": [1.28, 10.87, 5.79], "O16": [12.53, 7.9, 4.93], "O17": [3.01, 7.54, 2.31], "O18": [2.9, 11.43, 7.77], "O27": [7.4, -0.54, 9.98], "O28": [14.39, 11.98, 2.87], "O29": [15.24, 8.97, 5.53], "O31": [13.72, 7.38, 7.2], "O33": [8.19, 4.8, 2.9], "O37": [4.35, 11.33, 10.06], "O38": [1.75, 0.68, 1.73], "O39": [5.71, 7.47, 14.77], "O41": [4.95, 14.15, 3.37], "O42": [6.2, 4.67, 14.86], "O45": [1.07, 7.36, 4.19], "O46": [2.86, 8.23, 6.08], "O47": [2.57, 6.0, 0.37], "O50": [3.99, 9.16, 8.6], "O51": [3.74, 0.02, 6.36], "O52": [0.09, 13.22, 11.86], "O56": [-0.82, 10.94, 7.61], "O60": [5.3, 12.82, 8.02], "O61": [3.3, 3.99, 13.4], "O62": [2.01, 3.82, 4.04], "O64": [5.61, 3.75, 3.09], "O72": [12.81, 9.9, 7.26], "W87": [7.06, 0.92, 9.2], "W88": [1.76, 2.07, 2.66], "W92": [13.56, 8.82, 6.03], "W95": [0.89, 11.41, 7.53], "W98": [5.59, 1.68, 3.13], "Mo108": [4.72, 11.26, 8.13]}}]}